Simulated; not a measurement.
{"formula": "Ga2AsS4", "space_group": "P4/nnc", "property": "large polarons", "method": {"name": "r²SCAN, by Fröhlich's model and Feynman's solution of it, from the band masses, the Born charges and the vibrations at Γ", "program": "dft", "known_error": "In our tests on six simple semiconductors and halides, the electrons' coupling lay within 20% of the value that follows from measurements in five (listed by Devreese, arXiv:cond-mat/0004497) and was half of it in CuCl (whose measured phonon we took from memory), and holes, edges of d or f bands and compounds of Pb, Bi or Po weren't tested."}, "notes": ["Spin–orbit coupling is left out. Where an edge is made of the levels of As, other than s levels, it can change that carrier's mass severalfold, and the other values change with the mass.", "Masses are in electron masses, at the polar phonons' energy from each band edge, and α is the Fröhlich coupling. The model leaves out short-range forces, which can trap a carrier whatever its α.", "The remaining notes are on the crystal's structure and ground state.", "The gap in r²SCAN is typically 20 to 30% too narrow, by our tests."], "caution": "Some of these results are doubtful; see the notes after them.", "structure": {"origin_choice": 2, "cell": {"a": 7.228, "c": 12.093}, "sites": [["Ga", "4c", 0.25, 0.75, 0.75], ["Ga", "4d", 0.25, 0.75, 0], ["As", "4e", 0.25, 0.25, 0.138], ["S", "16k", 0.0745, 0.5886, 0.6264]], "relaxed_in": "r²SCAN", "starting_structure": "a guess, made by putting other elements into another crystal's structure, and relaxing or resizing it with learned potentials"}, "values": {"electron_frohlich_coupling": null, "electron_polaron_binding_meV": null, "electron_polaron_mass_m_e": null, "hole_frohlich_coupling": null, "hole_polaron_binding_meV": null, "hole_polaron_mass_m_e": null, "mean_longitudinal_polar_phonon_meV": null}, "ground_state": {"method": "r²SCAN", "program": "dft", "energy_above_hull_meV_per_atom": 64, "magnetic_order": "none"}, "notes_on_the_results": {"notes": ["A vibration at Γ is imaginary, at 33i cm⁻¹, so the crystal would distort. That vibration's kinetic energy is 64% As, 20% Ga and 16% S.", "ε∞ is 7.08. What follows is for the undistorted crystal, and leaves out any vibration that stays imaginary with the long wave's own field. By the others, 1/ε∞ − 1/ε₀, as a mean over directions, is 0.128. The longitudinal polar modes that screen most lie between 9 and 46 meV. One mean stands for them only roughly. Of all this, only ε∞ counts as a value.", "Electrons, at X: the conductivity mass is 2.5, and α uses ⟨√m⟩² = 2.8, over 2 bands. Summed over the polar modes, α is 5.24, and with a mean phonon of 24 meV the length √(ħ/2mω) is 7.5 Å. The polaron is bound by 138 meV, and its mass is 26. With the band's anisotropy, the coupling is taken to add to the polaron's mass as α = 6.58 would in a round band. The bands' mixing, which is left out, would make the polaron heavier. By direction and band, the masses run from about 1.3 to 8.2 or more, so one mass stands for them only roughly. The polaron's mass is unsure, since at so strong a coupling it rises steeply with any error in α, and the carrier may trap itself. None of these numbers for the electrons counts as a value, since the crystal would distort.", "Holes, at A: the conductivity mass is 2.2, and α uses ⟨√m⟩² = 2.4, over 2 bands. Summed over the polar modes, α is 4.98, and with a mean phonon of 23 meV the length √(ħ/2mω) is 8.2 Å. The polaron is bound by 126 meV, and its mass is 12. The bands' mixing, which is left out, would make the polaron heavier. By direction and band, the masses run from about 1.2 to 5.3 or more, so one mass stands for them only roughly. None of these numbers for the holes counts as a value, since the crystal would distort."]}, "run_times": {"this_property": ["r²SCAN DFPT Γ-point phonons, permittivity and Born charges with their ground state (28 atoms, 36 k-points, further k-points of its own for the field's response): 94 s on 16 vCPUs (Intel Xeon).", "r²SCAN DFPT Γ-point phonons with their ground state (28 atoms, 100 k-points): 3.0 min on 16 vCPUs (Intel Xeon).", "r²SCAN single point with band energies, 2 runs (28 atoms, 16 k-points): 18 s (bands at 49 k-points) and 27 s (bands at 56 k-points) on 16 vCPUs (Intel Xeon).", "Together these used 86 vCPU-minutes."]}}